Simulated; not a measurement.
{"step": "SiH4* + Cl* → SiH3* + HCl*", "face": "TaSi₂(10-12)", "about": "Part of a network of reactions for the thermal atomic layer deposition of TaSi2 on itself. The slab was cut from the crystal at rev-vdW-DF2's lattice (a = 4.800, c = 6.586 Å), and is 7.6 Å thick, with its lowest 52% of atoms held and Si outermost. In rev-vdW-DF2 it had the lowest surface energy of 24 endings of 6 low-index faces that aren't polar, each in its smallest cell, at chemical potentials midway between those of the film's equilibria with its two neighbouring solids. In rev-vdW-DF2's tests of this slab with Cl, CO and an adatom, a finer k-mesh than the energies' moved an energy of adsorption by up to 0.009 eV (0.6%), a wider cell (where the site was the same) by 0.01 eV (0.7%), and more held layers by 0.06 eV (3.8%), where the percentages are of those energies' mean size.", "method": "Plane-wave PAW DFT in our DFT code. rev-vdW-DF2 made the structures and vibrations, from starts that learned potentials proposed, and r²SCAN+rVV10, optB88-vdW and RPBE are single points on those structures. optB88-vdW is close kin to rev-vdW-DF2, so their agreement shows little, and RPBE has no dispersion, so it binds large fragments too weakly. A star marks what is adsorbed. Each fragment is alone in its cell on a clean face, where a film that grows is crowded and rough. Energies are electronic, with no zero-point energy unless they say so. The slab is Ta27Si60, with its lowest 45 atoms held, in a cell of 1.53 nm² by 25 Å, with a dipole correction. Its k-mesh is 2×2 shifted for structures and 3×3 shifted for energies, which are extrapolated from a Gaussian smearing of 0.2 eV. Each energy had a search for lower electronic states. rev-vdW-DF2's also tested for a magnet, and the other methods have spin only where it found one. Wavenumbers are with the slab held still, so by the reduced mass the stretch of a bond to one of its atoms is too low, by up to about half where that atom is much the lighter. Reactants and products are each at their lowest found, and apart, from runs that aren't among those timed here. For a metal complex that any cycle doses, a whole silane, H2, O2, O3 and N2O, that is only among the forms in which it lands from the gas. Atoms count as bonded within 1.22 times the sum of their covalent radii plus 0.1 Å, and hollows of different stacking aren't told apart.", "search": "The learned potential PET-MAD began 18 scans and 40 guesses with the bonds half made, and refined the lowest, which it also tried at 24 other places. Another learned potential climbed from 32 copies of the lowest tops. DFT tried 2 of the lowest paths, and a lower one may exist. Moves between sites and conformers are taken to be faster than the step. One calculator jumped between all these structures, which is the likely cause of any warning on its trajectory's energy.", "known_errors": ["Against 15 barriers of small molecules on Ru, Rh, Ir and NiAl, derived from measurements (three are those of functionals that match molecular beams, one of them RPBE), the mean absolute error was 0.41 eV (46% of the mean size) in rev-vdW-DF2, 0.50 (55%) in r²SCAN+rVV10, 0.35 (39%) in optB88-vdW and 0.16 (18%) in RPBE. On average rev-vdW-DF2 put the 7 from the gas 0.56 eV (77%) too low, the 5 splittings on the surface 0.29 eV (31%) too low and the 3 recombinations 0.28 eV (22%) too high. In rev-vdW-DF2, 29 differences between them of over 0.2 eV (0.87 on average) were 58% off, and 86% had the right sign. So rev-vdW-DF2 missed our pass mark (0.2 eV and 25%, with differences under 50% off and 85% right in sign). RPBE met it. Trends between faces are barely tested. No measured case had a halogen, a precursor or a large ligand, or was on Mo or a silicide.", "A random 162 steps were searched again on PET-MAD alone, about three times as hard and from another seed. In rev-vdW-DF2 its top was over 0.1 eV lower (about 14% of a typical barrier) in 24, and that much higher in 11. Only 10 of the lower ones were converged saddles that lead to the products, and those were at most 0.5 eV lower.", "As a test of the program alone, VASP made r²SCAN+rVV10 single points on the same structures for 1099 steps of smaller fragments without spin. Its barriers differed from our DFT code's by a mean 0.004 eV (0.6% of their mean size), and by at most 0.03."], "outcome": "On the lowest proposed path DFT couldn't converge this step's saddle, so the barrier is only an estimate, which may be too high or too low. The top is no stationary point: DFT relaxed it with its reacting coordinates held where PET-MAD's path was highest, and with springs on any other bond within the adsorbate that was about to part. ", "reaction_energy_eV": {"rev-vdW-DF2": 1.03, "r²SCAN+rVV10": 1.15, "optB88-vdW": 0.91, "RPBE": 0.74, "range": "0.41 eV, 43% of their mean size (0.24 eV without RPBE)", "signs": "agree"}, "in_rev-vdW-DF2": {"apart": {"SiH4*": "Si to 1 Si and 2 Ta; H to 1 Ta (×2)", "Cl*": "Cl to 1 Si and 1 Ta", "HCl*": "no bond to the slab", "SiH3*": "Si to 1 Si and 1 Ta; H to 1 Ta"}, "at_the_top": {"bonds_to_the_slab_Å": {"Si1–Ta(s)": [2.67, 2.82], "Si1–Si(s)": [2.71], "H5–Ta(s)": [1.91], "Cl6–Si(s)": [2.65]}, "own_bonds_Å": {"Si1–H2": 1.5, "Si1–H4": 1.51, "Si1–H5": 1.66, "H3–Cl6": 1.47}, "bader_charge_e": -0.65, "bader_charges_e": {"Si1": 1.48, "H2": -0.62, "H3": 0.15, "H4": -0.64, "H5": -0.6, "Cl6": -0.42}, "work_function_eV": {"clean": 4.94, "with_it": 4.96}, "d_band_centre_of_the_bonded_atoms_when_clean_eV": 0.62, "largest_move_of_a_slab_atom_Å": 0.14, "wavenumbers_cm-1": "451i 41 95 128 172 246 295 413 438 551 621 655 743 911 1255 1460 2030 2067"}}, "run_times": ["a search for a fragment's poses with the learned potential PET-MAD (92 atoms): 251 s on 16 vCPUs (AMD EPYC).", "a search for a step's saddles with the learned potential PET-MAD (93 atoms): 2,750 s on 16 vCPUs (AMD EPYC).", "rev-vdW-DF2 search for a saddle and its ends in our DFT code, with the learned potential PET-MAD choosing the steps, 2 runs (93 atoms): 756 to 6,233 s each on 16 vCPUs (AMD EPYC).", "rev-vdW-DF2 relaxation of a slab in our DFT code (87 atoms): 36 s on 16 vCPUs (AMD EPYC).", "rev-vdW-DF2 single point on a slab in our DFT code, with a search for lower electronic states, 3 runs (87 to 93 atoms): 24 to 449 s each on 16 vCPUs (AMD EPYC).", "r²SCAN+rVV10 single point on a slab in our DFT code, with a search for lower electronic states, 2 runs (87 to 93 atoms): 135 to 298 s each on 16 vCPUs (AMD EPYC).", "optB88-vdW single point on a slab in our DFT code, with a search for lower electronic states, 2 runs (87 to 93 atoms): 43 to 87 s each on 16 vCPUs (AMD EPYC).", "RPBE single point on a slab in our DFT code, with a search for lower electronic states, 2 runs (87 to 93 atoms): 48 to 84 s each on 16 vCPUs (AMD EPYC).", "searches for saddles and their ends with a learned potential, and not DFT (93 atoms): 21 s on one shared H100.", "rev-vdW-DF2 force constants of an adsorbate by finite differences in our DFT code (93 atoms): 889 s on 16 vCPUs (AMD EPYC)."]}